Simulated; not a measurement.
{"formula": "Sc4C3", "space_group": "I-43d", "property": "point defect", "of": {"defect": "C vacancy"}, "method": {"name": "r²SCAN supercell at one k-point, searched from several starting structures in PBEsol, corrected for its size, and set against HSE06's band edges", "program": "VASP 6.6.1, with our DFT code for the band edges and the permittivity, and pydefect 0.10.1 for the correction", "known_error": "Seven anion vacancies' levels were 0.6 eV from measured ones on average; formation energies were 0.5 eV off for Schottky and Frenkel pairs, nearly all in halides, and a like calculation of neutral oxygen vacancies was 0.8 eV off."}, "notes": ["The remaining notes are on the crystal's structure and ground state.", "In an intermetallic compound, boride, carbide or silicide of a transition metal, the gap in r²SCAN can be too wide as well as too narrow."], "caution": "Some of these results are doubtful; see the notes after them.", "values": {"host_band_gap_eV": 1.01, "stable_charges": [2, 1, 0], "further_charges_may_be_stable": true, "transition_levels": [{"charges": "+2/+1", "above_valence_band_eV": 0.74, "below_conduction_band_eV": 0.27}, {"charges": "+1/0", "above_valence_band_eV": null, "below_conduction_band_eV": null}], "formation_energy_with_fermi_level_at_valence_band_top_eV": {"+3": 0.97, "+2": 0.35, "+1": 1.09, "0": 1.97}, "formation_energy_with_fermi_level_in_mid_gap_eV": 1.36, "growth_for_these_energies": {"favours_the_defect": "most", "chemical_potentials_from_elements_at_0_K_eV": {"C": -1.01}, "in_equilibrium_with": ["solid Sc₂C (structure by analogy)"]}, "opposite_growth": {"chemical_potentials_from_elements_at_0_K_eV": {"C": -0.3}, "in_equilibrium_with": ["solid Sc₁₅C₁₉ from the Materials Project"], "adds_to_formation_energy_eV": 0.72}, "unpaired_electrons": {"+2": 0, "+1": 1, "0": 0}}, "structure": {"cell": {"a": 7.203}, "sites": [["Sc", "16c", 0.0491, 0.0491, 0.0491], ["C", "12a", 0.375, 0, 0.25]], "relaxed_in": "r²SCAN", "starting_structure": "a calculated one from the Materials Project"}, "ground_state": {"method": "r²SCAN", "program": "our DFT code", "energy_above_hull_meV_per_atom": 0, "magnetic_order": "none"}, "notes_on_the_results": {"notes": ["Charges from +4 to −2 were calculated, in a supercell of 56 atoms whose images lie 10.2 Å apart. There, at one mean-value k-point, away from Γ, VASP relaxed 14 defect structures with PBEsol, and then, with r²SCAN, the best at each charge that the defect held. A relaxation stops, often at its first step in the second functional, once it is predicted to gain under 4 meV more in the first or 8 meV in the second, and that gain is counted. One that runs out of steps may have up to 50 meV left. The size correction (after Kumagai and Oba) uses a static permittivity of 52.", "Aligned by the mean electrostatic potential, HSE06's valence-band top lies 0.16 eV below r²SCAN's, and its conduction-band bottom 0.27 eV above r²SCAN's, whose gap is 0.58 eV with the supercell's settings. Unless it is said below, a deep level stays put while those edges move, so its depth changes by that edge's shift.", "At a charge of +1 and 0 the electron has a wide orbital made of the band's own states, so that electron's energy is counted from the conduction-band bottom, and moves with it from r²SCAN to HSE06. It isn't clear whether one of its orbitals shifts with a band edge from r²SCAN to HSE06, which leaves its donor level and its acceptor level unsettled.", "At a charge of +2, its 4 nearest Sc (at first 2.25 Å away) move about 0.1 Å outwards. At a charge of +1, with one unpaired electron and 65% of the atoms' spin on eight Sc, its 4 nearest Sc (at first 2.25 Å away) move about 0.05 Å outwards. At a charge of 0, its 4 nearest Sc (at first 2.25 Å away) move about 0.05 Å inwards.", "The following capture's numbers are only for information, and aren't settled, since a carrier has a wide orbital, which so small a cell confines. At a charge of +1 the defect can capture a hole from the valence-band top, which frees 0.74 eV. The atoms then move, by 1.1 amu^½ Å in mass-weighted distance, and give 0.20 eV to phonons, so the emission peaks at 0.54 eV. Of that relaxation, 0.10 eV is the correction for the cell's size, mostly for the ions' polarisation beyond it. The motion and its forces are only those within the cell. By the forces that set off that motion, the phonons' mean energy is 48 meV, and so the Huang–Rhys factor is 4.2. That makes the band 0.23 eV wide at half its height in the cold, and 0.27 eV at 300 K. The two states' parabolas cross 0.36 eV up, which is the classical barrier to capture without light. Any error in HSE06's gap passes into these energies.", "These numbers aren't settled, and are only for information. Counted from the valence-band top, the runs put the level (+1/0) at 0.88 eV.", "With the Fermi level at the valence-band top, the formation energy is 1.87 eV at a charge of +4 and 3.04 eV at −1. By these runs those charges are never stable, and in a larger cell the defect may not keep them.", "At a charge of +3, where it isn't stable, the last carriers may be the band's own, which only so small a cell holds near the defect. The charge +1 is stable by only 0.07 eV, which is within this method's error, so it may not be stable at all."]}, "run_times": {"this_property": ["Our DFT code, r²SCAN single point (14 atoms, 4×4×4 k-mesh): 8 s on 4 vCPUs (AMD EPYC).", "Our DFT code, HSE06 single point with band energies (14 atoms, 5×5×5 k-mesh, bands at 2 k-points): 63 s on 16 vCPUs (AMD EPYC).", "Our DFT code, r²SCAN single point with band energies (14 atoms, 5×5×5 k-mesh, bands at 4 k-points): 8 s on 4 vCPUs (AMD EPYC).", "Our DFT code, r²SCAN DFPT Γ-point phonons, permittivity and Born charges with their ground state (14 atoms, 6×6×6 k-mesh, 10×10×10 k-mesh for the density and further k-points of its own for the field's response): 57 s on 16 vCPUs (AMD EPYC).", "pydefect, finite-size charge corrections, 18 runs: 2 to 3 s each on 4 vCPUs (AMD EPYC), summing to 46 s.", "Its runs, timed or not, include those on the perfect crystal, and any on an element, but not those behind its hull of competing phases."]}}